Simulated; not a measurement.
{"formula": "Mg4Ga2Bi", "space_group": "I-4m2", "property": "electric field gradients and quadrupole couplings", "method": {"name": "r²SCAN", "program": "dft", "known_error": "In our tests on 74 crystals, 83 quadrupole couplings of various elements lay typically 10% from the measured ones, and within 25% four times in five, though small ones can be far off."}, "notes": ["The gradients are for atoms at rest. Vzz is the tensor's principal value of largest size. A coupling is the size of eQVzz/h, for the isotope's tabulated quadrupole moment Q (Stone, IAEA, INDC(NDS)-0833, 2021, and for Bi arXiv:2503.19488). A site's number counts its element's sites in the structure's order. The gradients are calculated with harder PAW data than usual, which can change the gradients at elements other than Bi by about a tenth.", "Spin–orbit coupling is left out, which can move the gradients at and beside Bi. In our tests it moved some heavy elements' by next to nothing, and Bi's in Bi₂Se₃ by over half."], "caution": "Some of these results are doubtful; see the notes after them.", "values": {"sites": {"Mg": {"Vzz_1e21_V_per_m2": 1.13, "asymmetry": 0.26, "isotope": "25Mg", "quadrupole_coupling_size_MHz": 5.44, "highest_NQR_line_MHz": 1.61}, "Ga1": {"Vzz_1e21_V_per_m2": -2.81, "asymmetry": 0.0, "isotope": "69Ga", "quadrupole_coupling_size_MHz": 11.6, "highest_NQR_line_MHz": 5.81}, "Ga2": {"Vzz_1e21_V_per_m2": -5.39, "asymmetry": 0.0, "isotope": "69Ga", "quadrupole_coupling_size_MHz": 22.3, "highest_NQR_line_MHz": 11.1}, "Ga3": {"Vzz_1e21_V_per_m2": -6.45, "asymmetry": 0.58, "isotope": "69Ga", "quadrupole_coupling_size_MHz": 26.7, "highest_NQR_line_MHz": 14.0}, "Bi": {"Vzz_1e21_V_per_m2": -31.8, "asymmetry": 0.47, "Vzz_axis": "at right angles to c", "isotope": "209Bi", "quadrupole_coupling_size_MHz": 325, "highest_NQR_line_MHz": 53.2}}}, "structure": {"cell": {"a": 6.564, "c": 14.941}, "sites": [["Mg", "16j", 0.2463, 0.2504, 0.8587], ["Ga", "2a", 0, 0, 0], ["Ga", "2c", 0, 0.5, 0.25], ["Ga", "4e", 0, 0, 0.2525], ["Bi", "4f", 0, 0.5, 0.5064]], "relaxed_in": "r²SCAN", "starting_structure": "a calculated one from the Alexandria database"}, "ground_state": {"method": "r²SCAN", "program": "dft", "energy_above_hull_meV_per_atom": 111, "magnetic_order": "none"}, "notes_on_the_results": {"notes": ["By Löwdin's projections, Bi's p orbital along the axis of Vzz holds 1.61 electrons, and the two across it 1.37 each on average. These counts move charge from anions to cations, so they compare only between sites with like neighbours, and to about 0.03 electron. In our tests such counts followed large changes of a gradient, but not always those of about 10%.", "At Mg, Ga1, Ga2 and Ga3, a coarser mesh of k-points may change the gradient by up to a quarter, or by 0.04 × 10²¹ V/m² where it is small."]}, "run_times": {"this_property": ["r²SCAN single point with electric field gradients (14 atoms, 600 k-points, 800 eV cutoff): 49 s on 16 vCPUs (AMD EPYC).", "r²SCAN single point with electric field gradients (14 atoms, 288 k-points, 800 eV cutoff): 3.7 min on 4 vCPUs (AMD EPYC).", "r²SCAN single point (14 atoms, 288 k-points): 68 s on 4 vCPUs (Intel Xeon).", "Together these used 32 vCPU-minutes."]}}